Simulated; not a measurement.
{"series": "Guests making the same hops into vacancies of amorphous Ir₄₅Ta₅₅, in which only the guest changes", "guest": "Mo", "host": "amorphous Ir₄₅Ta₅₅", "what": "One Mo atom on a site of Ir or Ta, hopping into a vacancy of that site's element beside it. A real glass needn't diffuse by vacancies, which can close up, above all when it's warm.", "method": "Plane-wave PAW DFT in our DFT code, in neutral cells at the host's own lattice, with a Gaussian smearing of 0.1 eV and no vibrational terms. r²SCAN relaxed the atoms to about 0.025 eV/Å, and ran climbing-image elastic bands to 0.06, at the one k-point (¼, ¼, ¼) and without the program's default test that a top has only one unstable direction. Its energies are single points with a search for lower electronic states, on a shifted 2×2×2 mesh, with a smooth cutoff centred on 570 eV, and are extrapolated to no smearing. PBEsol and RPBE have the same structures, scaled to the host's volume in that functional, with no relaxation or search of their own, so a very low barrier can come out negative. They start from r²SCAN's state, or for a foreign guest from V to Ni afresh, with a moment on it.", "search": "The learned potential PET-MAD-S 1.6 tried 24 random vacancies, each with up to three of its nearest like atoms. 20 stayed open at both ends of a hop with a barrier, and each took its easiest such hop. r²SCAN ran 12 of them for the host's own atom, and these are among those that it confirmed. So they aren't a fair sample of all its sites, and probably favour that atom over a guest. A guest starts from that atom's band. The potential also relaxed three bowed paths for it, and r²SCAN ran the lowest that went another way, if that was about as low. Other neighbours' hops, and the vacancy's way back round the guest, weren't tried.", "definitions": "The substitution energy is that of exchanging a host atom for the guest, with both elements as reservoirs. It and the binding count from any lower state to which the host relaxed once its atom was put back (host_settled_by_eV). A vacancy's formation energy is against its own element too. The binding is positive where the guest makes the vacancy cheaper to form. The barrier is the path's top over its start. The activation over the host's own atom is the guest's barrier, less that atom's on the same hop and less the binding. An element's reference is its crystal, relaxed in each functional: body-centred cubic Mo; face-centred cubic Ir; body-centred cubic Ta. A rate is (kT/h) exp(−barrier/kT), with that prefactor assumed, for a guest that is already at the start. It ignores the hop back, and so is no rate of diffusion. Neighbours lie within 0.45 Å of the sum of the two covalent radii. Charges and volumes are Bader's, and are null where the program warned of unstable basins at or beside the guest, and for Be, whose charges proved erratic. Moments are Hirshfeld's, and in a host that is otherwise no magnet a small one on the cell alone may be an artefact. atoms_near lists those within 3.6 Å of the guest, by their x, y and z from it in Å. band is at the one k-point, and gives each image's distance of the guest from its start in Å, and its energy in eV. Of the other bands, an unfinished one was usually stopped as too high, so its top is no saddle, and one to no well ends under 0.05 eV below its top. band's_warnings are the program's own codes. estimated_change_at_a_relaxed_volume_eV comes from the pressures and the bulk modulus, and isn't included in any value.", "lab_check": "This missed its check. In 14 cases in glasses of metals alone, changes between guests in the main method's mean activation over the host's own atom were set against those in measured activation energies of diffusion (Hahn et al., 1987; Dörner and Mehrer, 1991; Sharma et al., 1994; Faupel et al., 2003). They were off by a mean of 0.28 eV, or 99% of their measured size, and 3 of the 6 over 0.3 eV had the right sign. No barrier, binding, substitution energy or vacancy's energy was checked by itself.", "known_errors": "Sites differ, and one guest's barriers in one host scatter by a median 60% of their mean. A missed path leaves a barrier too high. Twice as many bowed paths from another seed moved 48 barriers by a mean of 0.000 eV (0.0% of their mean size). Going from the one k-point to the mesh moved 1309 barriers of voids and vacancies by a mean of 0.05 eV (5% of their mean size), and a 3×3×3 mesh then moved 16 voids' barriers by a mean of 0.02 eV (1% of their mean size). VASP's r²SCAN, on the same structures, differed from 23 barriers by a mean of 0.005 eV (0.5% of their mean size). The test of a top's order left 13 voids' barriers unchanged, 12 of them in metallic glasses. Three more, in trial cells of nitrides, gave no comparison, as the repeat found a lower start. No larger cell was tried.", "the_host": {"cells": "3 periodic cells with no surface, chosen from four or five for a low energy and no strong Bragg peak, though so small a cell can be partly ordered or demixed. Learned potentials quenched them from the melt (NEP89, under 1 GPa, at about 40 and 100 K/ps; PET-MAD-S 1.6 at about 70 K/ps). The learned PET-MAD-S 1.6 annealed each briefly and kept whichever of 630 or more local disturbances, swaps of unlike atoms among them, lowered it, and r²SCAN relaxed it to about zero stress. Such a glass can still settle further, and a deposited film can be more porous, less pure or crystalline.", "atoms_in_a_cell": {"Ir": 45, "Ta": 55}, "in_r²SCAN_without_spin": {"density_g_cm3": 18.39, "one_cell's_rough_bulk_modulus_GPa": 260, "states_at_the_Fermi_level_per_eV_and_atom": 0.63, "mean_Bader_charges_e": {"Ir": -1.43, "Ta": 1.17}}}, "over_the_hops": {"on_Ir_sites": {"substitution_energy_eV": {"count": 2, "mean": {"r²SCAN": 1.26, "PBEsol": 1.08, "RPBE": 1.11}, "r²SCAN's_range": [1.25, 1.27], "r²SCAN's_standard_error": 0.01, "methods'_agreement_beyond_0.05_eV": {"on_each_member's_sign": {"agree": 2, "disagree": 0}, "on_each_pair's_order": {"agree": 0, "disagree": 0, "too_close_to_tell": 1}}}, "binding_to_the_vacancy_eV": {"count": 2, "mean": {"r²SCAN": -0.16, "PBEsol": -0.16, "RPBE": -0.17}, "r²SCAN's_range": [-0.18, -0.15], "r²SCAN's_standard_error": 0.01, "methods'_agreement_beyond_0.05_eV": {"on_each_member's_sign": {"agree": 2, "disagree": 0}, "on_each_pair's_order": {"agree": 0, "disagree": 0, "too_close_to_tell": 1}}}, "barrier_eV": {"count": 2, "mean": {"r²SCAN": 0.71, "PBEsol": 0.82, "RPBE": 0.69}, "r²SCAN's_range": [0.3, 1.12], "r²SCAN's_standard_error": 0.41, "methods'_agreement_beyond_0.05_eV": {"on_each_member's_sign": {"agree": 2, "disagree": 0}, "on_each_pair's_order": {"agree": 1, "disagree": 0}}}, "activation_over_the_host's_own_atom_eV": {"count": 2, "mean": {"r²SCAN": -0.19, "PBEsol": -0.16, "RPBE": -0.12}, "r²SCAN's_range": [-0.36, -0.02], "r²SCAN's_standard_error": 0.17, "methods'_agreement_beyond_0.05_eV": {"on_each_member's_sign": {"agree": 1, "disagree": 0, "too_close_to_tell": 1}, "on_each_pair's_order": {"agree": 1, "disagree": 0}}}}, "on_Ta_sites": {"substitution_energy_eV": {"count": 2, "mean": {"r²SCAN": 0.21, "PBEsol": 0.16, "RPBE": 0.17}, "r²SCAN's_range": [0.12, 0.3], "r²SCAN's_standard_error": 0.09, "methods'_agreement_beyond_0.05_eV": {"on_each_member's_sign": {"agree": 2, "disagree": 0}, "on_each_pair's_order": {"agree": 1, "disagree": 0}}}, "binding_to_the_vacancy_eV": {"count": 2, "mean": {"r²SCAN": -0.49, "PBEsol": -0.49, "RPBE": -0.47}, "r²SCAN's_range": [-0.52, -0.46], "r²SCAN's_standard_error": 0.03, "methods'_agreement_beyond_0.05_eV": {"on_each_member's_sign": {"agree": 2, "disagree": 0}, "on_each_pair's_order": {"agree": 1, "disagree": 0}}}, "barrier_eV": {"count": 2, "mean": {"r²SCAN": 0.93, "PBEsol": 0.84, "RPBE": 0.86}, "r²SCAN's_range": [0.33, 1.53], "r²SCAN's_standard_error": 0.6, "methods'_agreement_beyond_0.05_eV": {"on_each_member's_sign": {"agree": 2, "disagree": 0}, "on_each_pair's_order": {"agree": 1, "disagree": 0}}}, "activation_over_the_host's_own_atom_eV": {"count": 2, "mean": {"r²SCAN": 0.87, "PBEsol": 0.89, "RPBE": 0.83}, "r²SCAN's_range": [0.55, 1.19], "r²SCAN's_standard_error": 0.32, "methods'_agreement_beyond_0.05_eV": {"on_each_member's_sign": {"agree": 2, "disagree": 0}, "on_each_pair's_order": {"agree": 1, "disagree": 0}}}}}, "hops": [{"hop": 1, "cell": 1, "between_sites_of": "Ta", "barrier_eV": {"r²SCAN": 0.33, "PBEsol": 0.29, "RPBE": 0.3}, "end_over_start_eV": {"r²SCAN": -0.11, "PBEsol": -0.23, "RPBE": -0.09}, "substitution_energy_eV": {"r²SCAN": 0.3, "PBEsol": 0.24, "RPBE": 0.26}, "binding_to_the_vacancy_eV": {"r²SCAN": -0.52, "PBEsol": -0.55, "RPBE": -0.51}, "activation_over_the_host's_own_atom_eV": {"r²SCAN": 0.55, "PBEsol": 0.63, "RPBE": 0.54}, "barrier_of_the_host's_own_atom_eV": {"r²SCAN": 0.3, "PBEsol": 0.21, "RPBE": 0.27}, "vacancy's_formation_energy_with_no_guest_eV": {"r²SCAN": 1.76, "PBEsol": 1.9, "RPBE": 1.63}, "log10_of_the_hop's_rate_per_s": {"100 °C": {"r²SCAN": 8.4, "PBEsol": 9.0, "RPBE": 8.8, "spread": 0.6}, "400 °C": {"r²SCAN": 10.7, "PBEsol": 11.0, "RPBE": 10.9, "spread": 0.3}}, "in_r²SCAN": {"with_no_vacancy": {"distance_from_the_site_Å": 0.0, "neighbours": {"Ir": {"count": 6, "shortest_Å": 2.61, "mean_Å": 2.75}, "Ta": {"count": 6, "shortest_Å": 2.58, "mean_Å": 2.9}}, "charge_e": 0.36, "volume_Å³": 14.3, "moment_μB": 0.0}, "at_the_start": {"neighbours": {"Ir": {"count": 6, "shortest_Å": 2.63, "mean_Å": 2.81}, "Ta": {"count": 6, "shortest_Å": 2.78, "mean_Å": 3.18}}, "charge_e": 0.58, "volume_Å³": 16.3, "moment_μB": 0.0, "atoms_near": "Ir -0.48 1.68 1.96; Ir 1.25 1.73 -1.56; Ir -0.27 -0.94 2.59; Ta -1.48 -2.25 0.69; Ta -2.68 0.41 0.71; Ta 2.71 -0.20 -0.77; Ir -1.29 2.49 -0.65; Ir 1.23 -2.54 -0.76; Ir 2.08 1.97 0.92; Ta 2.40 -0.09 2.38"}, "at_the_top": {"neighbours": {"Ir": {"count": 7, "shortest_Å": 2.7, "mean_Å": 2.98}, "Ta": {"count": 4, "shortest_Å": 2.66, "mean_Å": 2.93}}, "charge_e": 0.54, "volume_Å³": 16.7, "moment_μB": 0.0, "atoms_near": "Ta -2.24 0.57 1.33; Ir 1.80 1.86 -0.76; Ta -0.83 -2.16 1.40; Ir -0.70 2.64 -0.02; Ir -2.56 -1.28 -0.60; Ir 0.13 1.62 2.47; Ir 1.87 -2.31 -0.05; Ta -0.47 -2.71 -1.40; Ir -2.51 1.26 -1.56; Ta 3.28 -0.06 -0.06; Ir 0.01 2.03 -2.66; Ir 0.49 -0.92 3.24"}, "moving_most_across_the_top": "the guest", "at_the_end": {"neighbours": {"Ir": {"count": 7, "shortest_Å": 2.6, "mean_Å": 2.83}, "Ta": {"count": 5, "shortest_Å": 2.88, "mean_Å": 3.17}}, "charge_e": 0.72, "volume_Å³": 15.9, "moment_μB": 0.0}, "jump_Å": 1.61, "neighbours_left_behind": 5, "other_atoms_that_moved_over_1_Å": [], "band": [[0.0, 0.0], [0.2, 0.04], [0.5, 0.17], [0.9, 0.38], [1.3, 0.19], [1.6, -0.05], [1.6, -0.13]], "moved_with_spin": false, "rise_in_the_cell's_pressure_from_start_to_top_GPa": -0.32, "estimated_change_at_a_relaxed_volume_eV": {"barrier": -0.03}}}, {"hop": 2, "cell": 1, "between_sites_of": "Ta", "barrier_eV": {"r²SCAN": 1.53, "PBEsol": 1.4, "RPBE": 1.42}, "end_over_start_eV": {"r²SCAN": 0.69, "PBEsol": 0.61, "RPBE": 0.68}, "substitution_energy_eV": {"r²SCAN": 0.12, "PBEsol": 0.09, "RPBE": 0.09}, "binding_to_the_vacancy_eV": {"r²SCAN": -0.46, "PBEsol": -0.43, "RPBE": -0.44}, "activation_over_the_host's_own_atom_eV": {"r²SCAN": 1.19, "PBEsol": 1.15, "RPBE": 1.11}, "barrier_of_the_host's_own_atom_eV": {"r²SCAN": 0.8, "PBEsol": 0.68, "RPBE": 0.75}, "vacancy's_formation_energy_with_no_guest_eV": {"r²SCAN": 2.48, "PBEsol": 2.58, "RPBE": 2.29}, "log10_of_the_hop's_rate_per_s": {"100 °C": {"r²SCAN": -7.7, "PBEsol": -6.0, "RPBE": -6.3, "spread": 1.7}, "400 °C": {"r²SCAN": 1.7, "PBEsol": 2.7, "RPBE": 2.5, "spread": 1.0}}, "in_r²SCAN": {"with_no_vacancy": {"distance_from_the_site_Å": 0.0, "neighbours": {"Ir": {"count": 4, "shortest_Å": 2.68, "mean_Å": 2.77}, "Ta": {"count": 8, "shortest_Å": 2.67, "mean_Å": 2.88}}, "charge_e": -0.06, "volume_Å³": 15.8, "moment_μB": 0.0}, "at_the_start": {"neighbours": {"Ir": {"count": 4, "shortest_Å": 2.67, "mean_Å": 2.76}, "Ta": {"count": 7, "shortest_Å": 2.66, "mean_Å": 2.94}}, "charge_e": 0.22, "volume_Å³": 17.0, "moment_μB": 0.0, "atoms_near": "Ta -1.86 1.50 -1.18; Ir 2.07 -0.76 -1.50; Ir -0.58 -1.06 2.43; Ta 1.84 -1.66 1.19; Ir -1.28 1.67 1.83; Ta 0.59 2.76 0.47; Ir -0.46 -0.58 -2.78; Ta 2.70 1.07 0.34; Ta -2.89 -0.20 1.07; Ta 1.02 1.84 -2.27; Ta 1.30 0.84 2.83"}, "at_the_top": {"neighbours": {"Ir": {"count": 4, "shortest_Å": 2.61, "mean_Å": 2.74}, "Ta": {"count": 5, "shortest_Å": 2.86, "mean_Å": 3.08}}, "charge_e": 0.52, "volume_Å³": 17.3, "moment_μB": 0.0, "atoms_near": "Ir -0.18 -0.01 2.60; Ir 2.40 0.20 -1.20; Ir -0.09 0.44 -2.71; Ta -2.45 -0.33 -1.43; Ta 2.39 -0.64 1.45; Ir 1.36 -2.59 -0.12; Ta -2.50 0.86 1.29; Ta -1.41 2.49 -0.99; Ir -0.87 2.73 2.02"}, "moving_most_across_the_top": "the guest", "at_the_end": {"neighbours": {"Ir": {"count": 7, "shortest_Å": 2.63, "mean_Å": 3.01}, "Ta": {"count": 7, "shortest_Å": 2.86, "mean_Å": 3.15}}, "charge_e": 0.58, "volume_Å³": 16.9, "moment_μB": 0.0}, "jump_Å": 2.25, "neighbours_left_behind": 6, "other_atoms_that_moved_over_1_Å": [], "band": [[0.0, 0.0], [0.4, 0.39], [1.1, 1.42], [1.6, 1.08], [1.9, 0.83], [2.1, 0.69], [2.2, 0.65]], "moved_with_spin": false, "rise_in_the_cell's_pressure_from_start_to_top_GPa": -0.43, "estimated_change_at_a_relaxed_volume_eV": {"barrier": -0.03}}}, {"hop": 3, "cell": 2, "between_sites_of": "Ir", "barrier_eV": {"r²SCAN": 1.12, "PBEsol": 1.26, "RPBE": 1.06}, "end_over_start_eV": {"r²SCAN": -0.48, "PBEsol": -0.23, "RPBE": -0.5}, "substitution_energy_eV": {"r²SCAN": 1.25, "PBEsol": 1.06, "RPBE": 1.11}, "binding_to_the_vacancy_eV": {"r²SCAN": -0.18, "PBEsol": -0.2, "RPBE": -0.17}, "activation_over_the_host's_own_atom_eV": {"r²SCAN": -0.02, "PBEsol": 0.01, "RPBE": 0.04}, "barrier_of_the_host's_own_atom_eV": {"r²SCAN": 1.31, "PBEsol": 1.44, "RPBE": 1.19}, "vacancy's_formation_energy_with_no_guest_eV": {"r²SCAN": 3.1, "PBEsol": 3.02, "RPBE": 2.92}, "log10_of_the_hop's_rate_per_s": {"100 °C": {"r²SCAN": -2.2, "PBEsol": -4.1, "RPBE": -1.4, "spread": 2.7}, "400 °C": {"r²SCAN": 4.8, "PBEsol": 3.7, "RPBE": 5.2, "spread": 1.5}}, "in_r²SCAN": {"with_no_vacancy": {"distance_from_the_site_Å": 0.2, "neighbours": {"Ir": {"count": 6, "shortest_Å": 2.66, "mean_Å": 2.82}, "Ta": {"count": 7, "shortest_Å": 2.71, "mean_Å": 2.9}}, "charge_e": 0.12, "volume_Å³": 14.9, "moment_μB": 0.0}, "at_the_start": {"neighbours": {"Ir": {"count": 5, "shortest_Å": 2.7, "mean_Å": 2.83}, "Ta": {"count": 7, "shortest_Å": 2.64, "mean_Å": 2.89}}, "charge_e": -0.14, "volume_Å³": 16.5, "moment_μB": 0.0, "atoms_near": "Ta -0.99 -0.76 -2.33; Ta 2.52 -0.71 0.48; Ir 1.22 2.34 0.57; Ta -2.68 0.52 -0.16; Ir -1.89 -1.94 0.39; Ir 0.06 -1.85 2.06; Ta 1.13 1.54 -2.04; Ta 0.85 0.54 2.64; Ta 0.64 -2.79 -0.51; Ir -1.12 2.63 -0.83; Ir -1.24 1.97 1.88"}, "at_the_top": {"neighbours": {"Ir": {"count": 3, "shortest_Å": 3.03, "mean_Å": 3.17}, "Ta": {"count": 9, "shortest_Å": 2.58, "mean_Å": 3.04}}, "charge_e": -0.34, "volume_Å³": 18.8, "moment_μB": 0.0, "atoms_near": "Ta 0.19 -2.50 0.63; Ta 1.99 -0.33 1.70; Ta -2.06 -0.54 -1.58; Ta 0.37 2.45 -1.01; Ta 2.22 -0.96 -1.41; Ir -2.42 -1.26 1.32; Ir 0.43 2.66 1.60; Ir -0.52 -1.29 3.04; Ta 0.12 0.33 -3.42; Ta -3.15 1.14 0.88; Ta 0.06 -2.67 -2.29; Ir -1.92 1.95 -2.29"}, "moving_most_across_the_top": "the guest", "at_the_end": {"neighbours": {"Ir": {"count": 1, "shortest_Å": 2.82, "mean_Å": 2.82}, "Ta": {"count": 10, "shortest_Å": 2.6, "mean_Å": 2.92}}, "charge_e": -0.78, "volume_Å³": 19.6, "moment_μB": 0.0}, "jump_Å": 2.8, "neighbours_left_behind": 8, "other_atoms_that_moved_over_1_Å": ["Ir 1.3"], "band": [[0.0, 0.0], [0.1, -0.01], [0.2, 0.15], [1.1, 1.0], [1.4, 1.1], [1.7, 0.69], [2.0, 0.93], [2.5, 0.38], [2.7, -0.19], [2.8, -0.29], [2.8, -0.45]], "band's_warnings": ["neb_end_point"], "moved_with_spin": false, "rise_in_the_cell's_pressure_from_start_to_top_GPa": 0.54, "estimated_change_at_a_relaxed_volume_eV": {"barrier": 0.02}}}, {"hop": 4, "cell": 3, "between_sites_of": "Ir", "doubts": ["Some of these results are doubtful; see the notes after them."], "barrier_eV": {"r²SCAN": 0.3, "PBEsol": 0.38, "RPBE": 0.33}, "end_over_start_eV": {"r²SCAN": 0.27, "PBEsol": 0.32, "RPBE": 0.27}, "substitution_energy_eV": {"r²SCAN": 1.27, "PBEsol": 1.09, "RPBE": 1.12}, "binding_to_the_vacancy_eV": {"r²SCAN": -0.15, "PBEsol": -0.12, "RPBE": -0.16}, "activation_over_the_host's_own_atom_eV": {"r²SCAN": -0.36, "PBEsol": -0.34, "RPBE": -0.28}, "barrier_of_the_host's_own_atom_eV": {"r²SCAN": 0.81, "PBEsol": 0.84, "RPBE": 0.77}, "vacancy's_formation_energy_with_no_guest_eV": {"r²SCAN": 2.31, "PBEsol": 2.32, "RPBE": 2.15}, "log10_of_the_hop's_rate_per_s": {"100 °C": {"r²SCAN": 8.8, "PBEsol": 7.7, "RPBE": 8.5, "spread": 1.1}, "400 °C": {"r²SCAN": 10.9, "PBEsol": 10.3, "RPBE": 10.7, "spread": 0.6}}, "in_r²SCAN": {"with_no_vacancy": {"distance_from_the_site_Å": 0.4, "neighbours": {"Ir": {"count": 4, "shortest_Å": 2.56, "mean_Å": 2.74}, "Ta": {"count": 9, "shortest_Å": 2.66, "mean_Å": 3.07}}, "charge_e": 0.16, "volume_Å³": 15.9, "moment_μB": 0.0}, "at_the_start": {"neighbours": {"Ir": {"count": 3, "shortest_Å": 2.61, "mean_Å": 2.77}, "Ta": {"count": 8, "shortest_Å": 2.62, "mean_Å": 2.98}}, "charge_e": 0.06, "volume_Å³": 17.3, "moment_μB": 0.0, "atoms_near": "Ir -0.50 -0.52 2.51; Ta 1.46 1.43 1.63; Ir -1.36 -1.19 -1.96; Ta 0.18 1.06 -2.51; Ta -0.87 -2.68 0.47; Ta 2.84 -0.58 -0.19; Ta -1.36 1.99 1.72; Ta -2.33 1.41 -1.18; Ir 1.99 2.11 -0.87; Ta 1.69 -2.21 1.86; Ta -0.24 3.38 -0.45"}, "at_the_top": {"neighbours": {"Ir": {"count": 4, "shortest_Å": 2.61, "mean_Å": 3.08}, "Ta": {"count": 8, "shortest_Å": 2.54, "mean_Å": 2.97}}, "charge_e": 0.02, "volume_Å³": 17.8, "moment_μB": 0.0, "atoms_near": "Ta 2.39 0.62 0.58; Ir -2.23 0.14 -1.35; Ta -1.74 -1.48 1.36; Ta 0.98 -1.04 2.55; Ta -0.62 2.26 -1.84; Ir 1.84 1.20 -2.01; Ta 1.55 -1.60 -2.07; Ta -1.22 -2.34 -1.74; Ta 0.67 -3.11 0.20; Ta 0.63 2.29 2.27; Ir 1.14 3.12 -0.14; Ir -1.32 0.70 3.05; Ir 3.00 -1.87 0.37"}, "moving_most_across_the_top": "the guest", "at_the_end": {"neighbours": {"Ir": {"count": 3, "shortest_Å": 2.62, "mean_Å": 2.94}, "Ta": {"count": 8, "shortest_Å": 2.6, "mean_Å": 2.95}}, "charge_e": -0.05, "volume_Å³": 17.7, "moment_μB": 0.0}, "jump_Å": 2.0, "neighbours_left_behind": 5, "other_atoms_that_moved_over_1_Å": [], "band": [[0.0, 0.0], [0.2, 0.08], [0.6, 0.21], [1.0, 0.29], [1.3, 0.31], [1.6, 0.32], [2.0, 0.28]], "moved_with_spin": false, "rise_in_the_cell's_pressure_from_start_to_top_GPa": 0.17, "estimated_change_at_a_relaxed_volume_eV": {"barrier": 0.01}}, "notes_on_the_results": {"doubts": ["The end lies under 0.05 eV below the top, on the band or in the single points, so the guest may fall straight back."]}}], "run_times": ["r²SCAN relaxations and elastic bands in our DFT code, for a hop into a vacancy, 7 runs (99 atoms): 33 to 60 s each on one H200.", "searches for lower electronic states, and single points in r²SCAN, PBEsol and RPBE, in our DFT code, 14 runs (99 to 100 atoms): 52 to 169 s each on one H200.", "a search for paths on the learned potential PET-MAD-S 1.6, 4 runs (99 atoms): 326 to 783 s each on 4 vCPUs (AMD EPYC, Intel Xeon).", "r²SCAN relaxations in our DFT code, of a guest on the host's site, 4 runs (100 atoms): 306 to 550 s each on 8 vCPUs (AMD EPYC).", "r²SCAN relaxations and elastic bands in our DFT code, for a hop into a vacancy (99 atoms): 38 s on one H100.", "r²SCAN relaxation of an element's crystal in our DFT code, 3 runs (1 atoms): 9 to 21 s each on 8 vCPUs (AMD EPYC).", "PBEsol relaxation of an element's crystal in our DFT code, 3 runs (1 atoms): 7 to 16 s each on 8 vCPUs (AMD EPYC).", "RPBE relaxation of an element's crystal in our DFT code, 3 runs (1 atoms): 7 to 20 s each on 8 vCPUs (AMD EPYC).", "searches for lower electronic states, and single points in r²SCAN, PBEsol and RPBE, in our DFT code (100 atoms): 60 s on one H100."]}